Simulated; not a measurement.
{"formula": "CaTi(BO3)2", "space_group": "R-3", "property": "lattice thermal conductivity", "of": {"temperature_K": 300}, "method": {"name": "the phonons' Boltzmann equation with three-phonon, four-phonon and isotope scattering, and wave-like tunnelling between branches, on forces from r²SCAN", "program": "The DFT code, phono3py 4.13 and FourPhonon 1.3, with our own scripts for the force constants", "known_error": "In our test of r²SCAN near 300 K on 44 crystals that are bonded in three dimensions, it lay typically 13% above single crystals' measured values and 50% above polycrystals', and one in ten was off by a factor of 2."}, "notes": ["The crystal is taken as perfectly ordered, and any mixing of its elements on one kind of site, as in a solid solution, would usually lower the conductivity, and greatly if their masses differ widely.", "The conductivity is a mean over directions, for the perfect lattice as it is at 0 K, whether or not that survives to this temperature.", "The force constants were fitted to the forces in 142 randomly displaced supercells, with Born charges found by perturbation theory with r²SCAN.", "The strongest bonds set the cubic forces' share, which says little of a loosely held atom.", "The carriers' medians are weighted by the heat that each mode carries, and that of the free path needn't be the product of the other two. These medians follow whichever modes still carry the heat, so more scattering can raise them.", "Branches are counted from the lowest at each wavevector.", "The phonons' mesh has 1,089 wavevectors, and a listed mode's share of the heat is that of all its equivalent wavevectors together. The modes nearest Γ also stand for the longer waves that the mesh misses, so their shares, and those of the lowest frequencies, depend on the mesh.", "Tunnelling between branches is in the conductivity, and is left out of the shares of the heat and of the medians.", "Wavevectors q are in the reciprocal axes of the conventional cell.", "The remaining notes are on the crystal's structure and ground state.", "In a wide-gap oxide of Ti, V, Nb, Ta, Mo or W, the gap in r²SCAN is typically 0 to 15% below the measured edge of absorption, by our tests."], "values": {"conductivity_W_per_m_K": 8.9, "conductivity_by_axis_W_per_m_K": {"a": 10, "b": 10, "c": 6.2}, "isotopically_pure_conductivity_W_per_m_K": 9.0, "conductivity_in_100_nm_grains_W_per_m_K": 6.5, "conductivity_by_axis_within_one_100_nm_grain_W_per_m_K": {"a": 7.7, "b": 7.7, "c": 4.2}, "frequency_below_which_heat_is_carried_in_100_nm_grains_cm-1": {"50%": 120, "90%": 260}, "percent_of_heat_by_the_lowest_three_branches_in_100_nm_grains": 68, "lattice_thermal_diffusivity_mm2_per_s": 3.6, "isochoric_heat_capacity_MJ_per_m3_K": 2.51, "heat_carriers": {"median_free_path_nm": 22, "median_speed_km_per_s": 3.9, "median_lifetime_ps": 4.7, "percent_of_heat_capacity_that_carries_half_the_heat": 1.5}, "frequency_below_which_heat_is_carried_cm-1": {"50%": 103, "90%": 237}, "percent_of_heat_by_frequency_cm-1": {"0 to 50": 19, "50 to 100": 30, "100 to 150": 25, "150 to 200": 11, "200 to 250": 7, "250 to 300": 3, "300 to 350": 1, "over 350": 4}, "percent_of_heat_by_branch": {"1": 25, "2": 29, "3": 22, "4": 5, "5": 3, "6": 4, "7 to 30": 12}, "modes_that_carry_the_most_heat": [{"branch": 3, "at": "q = (1/11, 0, 0)", "equivalent_wavevectors": 6, "frequency_cm-1": 70, "speed_km_per_s": 9.4, "lifetime_ps": 12, "percent_of_heat": 4.9}, {"branch": 2, "at": "q = (1/11, 0, 0)", "equivalent_wavevectors": 6, "frequency_cm-1": 42, "speed_km_per_s": 5.8, "lifetime_ps": 30, "percent_of_heat": 4.5}, {"branch": 3, "at": "q = (0, 0, 1/3)", "equivalent_wavevectors": 2, "frequency_cm-1": 46, "speed_km_per_s": 6.4, "lifetime_ps": 46, "percent_of_heat": 3.1}, {"branch": 2, "at": "q = (1/11, 0, 1/3)", "equivalent_wavevectors": 6, "frequency_cm-1": 42, "speed_km_per_s": 4.2, "lifetime_ps": 40, "percent_of_heat": 2.8}, {"branch": 1, "at": "q = (1/11, 0, 1/3)", "equivalent_wavevectors": 6, "frequency_cm-1": 41, "speed_km_per_s": 4.6, "lifetime_ps": 32, "percent_of_heat": 2.8}, {"branch": 1, "at": "q = (0, 1/11, 1/3)", "equivalent_wavevectors": 6, "frequency_cm-1": 45, "speed_km_per_s": 4.4, "lifetime_ps": 32, "percent_of_heat": 2.4}, {"branch": 3, "at": "q = (0, 1/11, 1/3)", "equivalent_wavevectors": 6, "frequency_cm-1": 76, "speed_km_per_s": 8.1, "lifetime_ps": 8.4, "percent_of_heat": 2.2}, {"branch": 3, "at": "q = (1/11, 0, 1/3)", "equivalent_wavevectors": 6, "frequency_cm-1": 84, "speed_km_per_s": 8.3, "lifetime_ps": 5.9, "percent_of_heat": 1.6}], "heat_capacity_weighted_anharmonic_linewidth_percent_of_frequency": 1.5, "cubic_forces_at_classical_thermal_displacements_percent_of_harmonic": 14, "four_phonon_percent_of_heat_carrying_phonons_scattering": 5, "tunnelling_percent_of_conductivity": 4}, "structure": {"cell": {"a": 4.816, "c": 15.602}, "sites": [["Ca", "3a", 0, 0, 0], ["Ti", "3b", 0, 0, 0.5], ["B", "6c", 0, 0, 0.2385], ["O", "18f", 0.0273, 0.4082, 0.9071]], "relaxed_in": "r²SCAN", "starting_structure": "a calculated one, made by putting other elements into a structure from the Materials Project or the Crystallography Open Database and relaxing it with the learned potential PET-OMat"}, "ground_state": {"method": "r²SCAN", "program": "dft", "energy_above_hull_meV_per_atom": 7, "magnetic_order": "none"}, "notes_on_the_results": {"notes": ["The conductivity would be 5% higher without four-phonon scattering, and unchanged in the relaxation-time approximation.", "Our own correction for the longest sound waves, which phono3py's mesh samples poorly, gives 11% of the conductivity.", "The grains' walls are taken to scatter every phonon. The conductivity in grains includes 0.37 W/(m K) of tunnelling, which was calculated again with the walls' scattering added to the modes' widths. The values by axis within one grain include tunnelling.", "Tunnelling isn't calculated again for the mean values without four-phonon scattering and with one isotope of each element, but is held at 0.37 W/(m K).", "By the fitted force constants, the lowest optical mode at Γ is 178 cm⁻¹, with 60% of its kinetic energy on Ca and 31% on O; and the lowest mode of the waves that double the cell, at q = (0, 1/2, 1), is 91 cm⁻¹, moving the atoms mostly perpendicular to c, with 43% of its kinetic energy on Ca, 33% on O and 19% on Ti. A mode can be low because its atoms are heavy, so these shares needn't show which atom is held most loosely.", "A separate calculation of its harmonic spectrum, by frozen waves, found no imaginary mode at its own wavevectors."]}, "run_times": {"this_property": ["Drawing of randomly displaced supercells: 2 s on 4 vCPUs (Intel Xeon).", "r²SCAN single point, 132 runs: from 7 s (30 atoms, 9 k-points) to 21 s (50 atoms, 9 k-points) on 4 vCPUs (AMD EPYC), summing to 32 min.", "r²SCAN single point, 14 runs (50 atoms, 12 k-points): 7 to 11 s each on 16 vCPUs (AMD EPYC), summing to 2.2 min.", "r²SCAN DFPT permittivity and Born charges with their ground state (10 atoms, 98 k-points, further k-points of its own for the field's response): 6 s on 16 vCPUs (AMD EPYC).", "phono3py and FourPhonon, phonon Boltzmann transport with three-phonon scattering and randomly sampled four-phonon processes, after a fit of force constants to given forces (10 atoms, 1,089 three-phonon q-points): 4.9 min on 16 vCPUs (AMD EPYC).", "Together these used 4.0 vCPU-hours."]}}